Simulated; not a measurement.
{"formula": "Hf3NbAl2", "space_group": "P-3m1", "property": "electric field gradients and quadrupole couplings", "method": {"name": "r²SCAN", "program": "dft", "known_error": "In our tests on 74 crystals, none a known magnet or with a U, 83 quadrupole couplings lay typically 10% from the measured ones, but small ones can be far off, and in four salts with nearly degenerate d orbitals Fe's Mössbauer splittings were mostly 1.6 to 3 times too large."}, "notes": ["The gradients are for atoms at rest. Vzz is the tensor's principal value of largest size. A coupling is the size of eQVzz/h, for the isotope's tabulated quadrupole moment Q (Stone, IAEA, INDC(NDS)-0833, 2021). A site's number counts its element's sites in the structure's order.", "Spin–orbit coupling is left out, which can move the gradients at and beside Hf. In our tests it moved some heavy elements' by next to nothing, and Bi's in Bi₂Se₃ by over half.", "The gradients are those of the magnetic state, whose order, uneven filling of the orbitals or slight distortion can give a site a gradient or an asymmetry that the structure's symmetry forbids. Where it makes a site's atoms differ, the largest is given. An NQR line leaves out the hyperfine field of that order, which would split it."], "caution": "Some of these results are doubtful; see the notes after them.", "values": {"sites": {"Hf1": {"Vzz_1e21_V_per_m2": -6.3, "asymmetry": 0.0, "isotope": "177Hf", "quadrupole_coupling_size_MHz": 513, "highest_NQR_line_MHz": 110}, "Hf2": {"Vzz_1e21_V_per_m2": 12.5, "asymmetry": 0.0, "isotope": "177Hf", "quadrupole_coupling_size_MHz": 1021, "highest_NQR_line_MHz": 219}, "Nb": {"Vzz_1e21_V_per_m2": 4.21, "asymmetry": 0.0, "isotope": "93Nb", "quadrupole_coupling_size_MHz": 32.6, "highest_NQR_line_MHz": 5.43}, "Al": {"Vzz_1e21_V_per_m2": 0.53, "asymmetry": 0.0, "Vzz_axis": "along c (towards a neighbouring Hf)", "isotope": "27Al", "quadrupole_coupling_size_MHz": 1.87, "highest_NQR_line_MHz": 0.56}}}, "structure": {"cell": {"a": 4.794, "c": 5.747}, "sites": [["Hf", "1a", 0, 0, 0], ["Hf", "2d", "1/3", "2/3", 0.2817], ["Nb", "1b", 0, 0, 0.5], ["Al", "2d", "1/3", "2/3", 0.7699]], "relaxed_in": "r²SCAN", "starting_structure": "a guess, made by putting other elements into another crystal's structure, and relaxing or resizing it with learned potentials"}, "ground_state": {"method": "r²SCAN", "program": "dft", "energy_above_hull_meV_per_atom": 31, "magnetic_order": "antiferromagnetic", "kind_of_order_is_decided_in_this_method": false}, "notes_on_the_results": {"notes": ["By Löwdin's projections, Al's p orbital along the axis of Vzz holds 0.81 electrons, and the two across it 0.86 each on average. These counts move charge from anions to cations, so they compare only between sites with like neighbours, and to about 0.03 electron. In our tests an imbalance of under 0.2 electron followed the gradient poorly.", "At Hf1, Hf2 and Nb, a coarser mesh of k-points may change the gradient by up to a quarter, or by 0.04 × 10²¹ V/m² where it is small.", "The remaining notes are on the crystal's structure and ground state.", "The magnetic order is undecided, since the lowest states are too close to rank with confidence. DFT often gives a metal weak moments that the real one lacks, so this one's may not be real."]}, "run_times": {"this_property": ["r²SCAN single point with electric field gradients, 2 runs (12 atoms, spin-polarised): 29 s (540 k-points) and 55 s (882 k-points) on 16 vCPUs (AMD EPYC).", "r²SCAN single point (12 atoms, 540 k-points, spin-polarised): 35 s on 16 vCPUs (AMD EPYC).", "Together these used 32 vCPU-minutes."]}}